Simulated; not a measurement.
{"formula": "BaZr0.381Sn0.619O3", "space_group": "Pm-3m", "property": "random alloy", "of": {"alloy": "BaZr1-xSnxO3", "x": 0.619}, "method": {"name": "r²SCAN on a special quasirandom cell of 105 atoms, at 0 K and without the entropy of mixing; the gap is HSE06's without spin–orbit coupling, self-consistent on one k-point, plus what a dense mesh adds in the end members, and with degenerate band edges averaged", "program": "The DFT code, and icet 4.0 for the arrangement", "known_error": "In our tests on seven alloys with a gap and no moments, whose interaction parameters were between 0 and 0.25 eV, those lay 0.03 eV from measured or fitted values on average, usually above."}, "notes": ["The distances are means over each shared site's 6 nearest atoms.", "Our list of phases has no other structure of this formula, so none was compared."], "structure": {"cell": {"a": 4.159}, "sites": [["Ba", "1a", 0, 0, 0], [{"Zr": 0.381, "Sn": 0.619}, "1b", 0.5, 0.5, 0.5], ["O", "3c", 0, 0.5, 0.5]], "relaxed_in": "r²SCAN", "starting_structure": "one between the relaxed BaZrO3 and BaSnO3, both begun in the structure of BaZrO3, which is a measured one from the Crystallography Open Database"}, "values": {"band_gap_eV": null, "end_members_gaps_in_this_structure_eV": {"BaZrO3": 4.69, "BaSnO3": 2.51}, "mixing_energy_meV_per_atom": -14.8, "interaction_parameter_eV_per_shared_site": -0.313, "formation_energy_eV_per_atom": -2.909, "density_g_per_cm3": 6.78, "volume_Å3_per_atom": 14.38, "volume_above_vegards_law_percent": 0.0, "mean_nearest_neighbour_distances_Å": {"Zr–O": 2.09, "Sn–O": 2.07}}, "ground_state": {"method": "r²SCAN", "program": "dft", "energy_above_hull_meV_per_atom": 6}, "notes_on_the_results": {"notes": ["Its gap in HSE06 has no value. Taken as they stand, this cell's levels give 4.28 eV, but that is 0.9 eV above the line between the end members' gaps, and so small a cell probably lacks the clusters that would narrow it.", "Among measured and predicted phases the hull is of Ba3ZrSn2O9 (P-3m1) and Ba2ZrSnO6 (Fm-3m), and lies 21 meV per atom below the end members in this structure, from which the mixing energy is taken.", "The structure is the supercell's average, in BaZrO3's symmetry, and the atoms lie up to 0.04 Å from its sites. A learned potential took the relaxation's first steps, and DFT finished it.", "The formation energy is relative to bcc Ba, grey Sn, ω-Zr (lower in r²SCAN than its usual form) and O₂ molecules."]}, "run_times": {"this_property": ["r²SCAN single point, 6 runs (5 atoms): from 3 s (500 k-points) to 8 s (168 k-points) on 4 vCPUs (AMD EPYC), summing to 33 s.", "r²SCAN relaxation, 2 runs (5 atoms, 128 k-points, 4 steps): 3 to 6 s each on 4 vCPUs (AMD EPYC).", "r²SCAN relaxation (105 atoms, 2×2×2 k-mesh, 5 steps): 1.7 min on 16 vCPUs (AMD EPYC).", "r²SCAN single point with band energies, 6 runs (5 atoms): from 2 s (128 k-points, bands at 4 k-points) to 9 s (128 k-points, bands at 49 k-points) on 4 vCPUs, summing to 30 s.", "r²SCAN single point with band energies (105 atoms, 1 k-point, bands at 2 k-points): 20 s on 16 vCPUs (AMD EPYC).", "The learned potential PET-MAD, first guess at the structure, which DFT may not use (5 atoms): 15 s on 4 vCPUs (AMD EPYC).", "The learned potential PET-MAD, relaxations of the shaken end members, with the choice of their supercell (105 atoms): 60 s on 4 vCPUs (Intel Xeon).", "HSE06 single point with band energies, 4 runs (5 atoms, bands at 2 k-points): from 7 s (5×5×5 k-mesh) to 12 s (21 k-points) on 16 vCPUs (AMD EPYC), summing to 37 s.", "icet and the learned potential PET-MAD, search for a special quasirandom structure, and its relaxation to start DFT from (105 atoms): 37 s on 4 vCPUs (Intel Xeon).", "r²SCAN+SOC single point with band energies, 2 runs (5 atoms, 21 k-points, bands at 2 k-points): 6 to 8 s each on 4 vCPUs (AMD EPYC).", "r²SCAN+SOC single point with band energies (105 atoms, 1 k-point, bands at 2 k-points): 71 s on 16 vCPUs (AMD EPYC).", "HSE06 single point with unfolded bands (105 atoms, 1 k-point, bands at 2 k-points): 19 min on 16 vCPUs (AMD EPYC).", "Together these used 6.4 vCPU-hours.", "Its runs, timed or not, include those on its pure end members."]}}